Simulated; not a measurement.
{"formula": "Pu6VO12", "space_group": "P-1", "property": "orbital make-up of the electronic states", "method": {"name": "r²SCAN+U (U = 1 eV on Pu and 1 eV on V), with Löwdin's projections of the states", "program": "dft", "known_error": "We haven't tested it with a U on an f shell, and without a U another choice of orbitals often changes a share by 10 to 60% of itself, and typically moves a centre by 0.1 eV, or by 0.3 for an early metal's d and 0.7 for a metal's p."}, "notes": ["The DFT code projects the states on free atoms' orbitals, made orthogonal by Löwdin's method, and our own script averages over energy, so counts and shares are approximate.", "A shell's centre is the mean energy of the middle 80% of its filled states, over all its element's atoms, and its marks are the means around their 10% and 90% points. Its count includes its share of the bonds, so a formally empty shell has one too.", "What a shell has below the lowest energy that is counted, as in the 2s bands of N, O and F, is left out, so its count can be short.", "Energies are from the Fermi level, and states are counted down to −12 eV. A shell may have gaps between its marks, so its centre is a mean and needn't be a level. Weight in a distant band can pull a mark far out, and the centre too.", "The U lowers the filled states of the shell that it acts on and raises the empty ones, so these figures depend on its size.", "In reality the 5f states of Pu are much changed by spin–orbit coupling and by correlation, which are left out, so their figures are only a rough guide.", "Densities of states are of both spins, and are converged to about 5%, except beside narrow peaks and in dips. Those at the Fermi level are averaged over about 0.1 eV, so beside a steep edge they take in its tail.", "The rest of the states lies in shells that aren't named, such as most elements' outer s, or in no orbital, as between the atoms. Most metals' empty p shells aren't projected on, so their neighbours' counts and shares take in part of that weight.", "The d shell of Pu is wide enough to take in part of the neighbours' states, so its weight in the filled states and at the Fermi level can be too high.", "The remaining notes are on the crystal's structure and ground state.", "r²SCAN+U can choose the wrong magnetic order, or give one to a crystal that really has none."], "caution": "The crystal's structure or ground state is in some doubt; see the notes after the results.", "values": {"filled_shells": {"Pu 6d": {"electrons_per_atom": 1.3, "centre_eV": -5.1, "lower_mark_eV": -6.1, "upper_mark_eV": -3.2}, "Pu 5f": {"electrons_per_atom": 5.0, "centre_eV": -1.99, "lower_mark_eV": -4.3, "upper_mark_eV": -0.5}, "V 3d": {"electrons_per_atom": 3.1, "centre_eV": -2.76, "lower_mark_eV": -5.5, "upper_mark_eV": -0.8}, "O 2p": {"electrons_per_atom": 4.7, "centre_eV": -4.44, "lower_mark_eV": -5.9, "upper_mark_eV": -2.9}}, "states_at_the_fermi_level_per_eV_per_atom": 0.48, "mean_states_per_eV_per_atom_in_ranges_from_the_fermi_level": {"−1.5 to 0 eV": 0.51, "−0.3 to 0 eV": 0.53, "0 to 0.3 eV": 0.52, "0 to 1.5 eV": 0.46}, "shares_at_the_fermi_level_percent": {"Pu 5f": 91, "O 2p": 5, "Pu 6d": 1, "V 3d": 1, "the rest": 1}, "states_at_the_fermi_level_per_eV_per_atom_of_its_element": {"Pu 6d": 0.021, "Pu 5f": 1.39, "V 3d": 0.1, "O 2p": 0.039}}, "structure": {"cell": {"a": 6.523, "b": 6.565, "c": 6.604, "alpha": 99.37, "beta": 98.62, "gamma": 98.51}, "sites": [["Pu", "2i", 0.1374, 0.5984, 0.2892], ["Pu", "2i", 0.2876, 0.1344, 0.6], ["Pu", "2i", 0.3989, 0.7125, 0.8659], ["V", "1a", 0, 0, 0], ["O", "2i", 0.0491, 0.6969, 0.9407], ["O", "2i", 0.063, 0.942, 0.3146], ["O", "2i", 0.1763, 0.4372, 0.5876], ["O", "2i", 0.2989, 0.0625, 0.9409], ["O", "2i", 0.4109, 0.8264, 0.5575], ["O", "2i", 0.4489, 0.601, 0.1808]], "relaxed_in": "r²SCAN+U (U = 1 eV on Pu and 1 eV on V)", "starting_structure": "a calculated one from the Alexandria database"}, "ground_state": {"method": "r²SCAN+U", "program": "dft", "energy_above_hull_meV_per_atom": 47, "magnetic_order": "ferromagnetic", "kind_of_order_is_decided_in_this_method": false}, "notes_on_the_results": {"notes": ["Within 1.5 eV of the Fermi level the density of states, per eV and atom and averaged over about 0.1 eV, is highest (1.10) at the lower end of that range. Unaveraged, it is under 0.002, as in a gap or a very light band, from about −0.63 to −0.28 eV.", "The remaining notes are on the crystal's structure and ground state.", "The crystal's relaxation began in space group R-3 with 19 atoms in the primitive cell, and didn't keep that symmetry.", "The ground state's moments on plutonium are the spins alone, without the orbital moments that spin–orbit coupling brings. The real moments on plutonium, and their order, may be quite different, or they may vanish.", "The magnetic order is undecided, since the lowest states are too close to rank with confidence.", "The electrons with a U may settle in several states, and this is the lowest that a search found in this cell. An order of f orbitals can distort a crystal far more here than it really does.", "The crystal comes out as a metal with its U, which suits insulators: a U favours moments, and an order of charges or orbitals that would open a gap can be missed."]}, "run_times": {"this_property": ["r²SCAN+U single point with density of states (19 atoms, 6×6×6 k-mesh, 1,210-point k-mesh for the density of states, spin-polarised): 8.0 min on 16 vCPUs (Intel Xeon)."]}}